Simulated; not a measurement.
{"formula": "BaLa3Ru", "space_group": "Amm2", "property": "Mössbauer parameters", "of": {"nucleus": "99Ru"}, "method": {"name": "r²SCAN", "program": "dft", "known_error": "In our tests its isomer shifts missed 11 measured ones by 0.06 mm/s on average, of a range of 1.9."}, "notes": ["The parameters are for atoms at rest. Velocities are for the γ ray of 89.4 keV. The coupling is eQVzz, for the excited level's tabulated quadrupole moment Q of +231 mb (Stone, IAEA, INDC(NDS)-0833, 2021). A site's number counts its element's sites in the structure's order.", "The hyperfine field rests on the calculated magnetic order, leaves out its orbital and dipolar parts, which can be as large, and isn't given as a value. In our tests on two oxides, with parallel spins, it was 0.9 and 2.9 times the measured one.", "The isomer shift is against Ru metal, from the density at the nucleus by a straight line that is fitted to the measured shifts of 11 sites. Four of those are complex ions, which we calculated in salts of our own choice. We haven't compared this nucleus's calculated couplings with measured ones.", "The gradients are those of the magnetic state, whose order, uneven filling of the orbitals or slight distortion can give a site a gradient or an asymmetry that the structure's symmetry forbids.", "The remaining notes are on the crystal's structure and ground state.", "r²SCAN can give a metal moments that are too large, or that the real one lacks, and can choose the wrong order."], "caution": "The crystal's structure or ground state is in some doubt; see the notes after the results.", "structure": {"cell": {"a": 4.253, "b": 8.381, "c": 21.943}, "sites": [["Ba", "2a", 0, 0, 0], ["Ba", "2a", 0, 0, 0.2287], ["La", "2a", 0, 0, 0.4719], ["La", "2a", 0, 0, 0.7348], ["La", "4e", 0.5, 0.2159, 0.6048], ["La", "4e", 0.5, 0.2273, 0.8599], ["Ru", "2a", 0, 0, 0.6056], ["Ru", "2a", 0, 0, 0.8494]], "relaxed_in": "r²SCAN", "starting_structure": "a calculated one from the Alexandria database"}, "values": {"sites": {"Ru1": {"isomer_shift_mm_per_s": 0.34, "quadrupole_coupling_mm_per_s": 0.53, "Vzz_1e21_V_per_m2": 6.85, "asymmetry": 0.52, "Vzz_axis": "along a", "contact_hyperfine_field_T": null}, "Ru2": {"isomer_shift_mm_per_s": 0.25, "quadrupole_coupling_mm_per_s": -0.24, "Vzz_1e21_V_per_m2": -3.06, "asymmetry": 0.76, "Vzz_axis": "along b", "contact_hyperfine_field_T": null}}, "mean_isomer_shift_mm_per_s": 0.3}, "ground_state": {"method": "r²SCAN", "program": "dft", "energy_above_hull_meV_per_atom": 66, "magnetic_order": "ferromagnetic", "kind_of_order_is_decided_in_this_method": false}, "notes_on_the_results": {"notes": ["At Ru1 the calculation gives a contact hyperfine field of +5.3 T, counted as positive along the crystal's net spin moment.", "At Ru2 the calculation gives a contact hyperfine field of +0.7 T, counted as positive along the crystal's net spin moment.", "By Löwdin's projections, Ru1's d orbitals hold 7.51 electrons, and dxy + dx²−y² − (dxz + dyz)/2 − dz² is +0.02, with z along the axis of Vzz; Ru2's d orbitals hold 7.53 electrons, and dxy + dx²−y² − (dxz + dyz)/2 − dz² is −0.05, with z along the axis of Vzz. These counts move charge from anions to cations, so they compare only between sites with like neighbours, and to about 0.03 electron. A positive imbalance makes Vzz more positive, but uneven p orbitals, which aren't counted, often outweigh it.", "The remaining notes are on the crystal's structure and ground state.", "The magnetic order is undecided, since a rougher run with opposed spins, which are slight within the atomic spheres, ended near or below parallel spins and wasn't followed up."]}, "run_times": {"this_property": ["r²SCAN single point with electric field gradients (10 atoms, 1,080 k-points, spin-polarised): 14 min on 32 vCPUs (Intel Xeon).", "r²SCAN single point with electric field gradients (10 atoms, 486 k-points, spin-polarised): 16 min on 16 vCPUs (Intel Xeon).", "r²SCAN single point (10 atoms, 240 k-points, spin-polarised): 5.9 min on 16 vCPUs (Intel Xeon).", "Together these used 13 vCPU-hours."]}}